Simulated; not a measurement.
{"formula": "YNiP", "space_group": "P6_3/mmc", "property": "band gap", "method": {"name": "HSE06, without phonons or spin–orbit coupling", "program": "dft", "known_error": "In our tests HSE06 closed several narrow gaps, of up to 0.3 eV, and an optical one of 0.75 eV. A zero can also be false where the real crystal has a lower symmetry."}, "values": {"band_gap_eV": 0.0}, "structure": {"cell": {"a": 3.871, "c": 15.584}, "sites": [["Y", "2a", 0, 0, 0], ["Y", "2b", 0, 0, 0.25], ["Ni", "4f", "1/3", "2/3", 0.1281], ["P", "4f", "1/3", "2/3", 0.6231]], "relaxed_in": "r²SCAN", "starting_structure": "a calculated one from the Materials Project"}, "ground_state": {"method": "r²SCAN", "program": "dft", "energy_above_hull_meV_per_atom": 0, "band_gap_eV": 0.0, "magnetic_order": "none"}, "run_times": {"this_property": ["HSE06 single point with band energies (12 atoms, 98 k-points, bands at 2 k-points): 75 s on 16 vCPUs (AMD EPYC)."]}}